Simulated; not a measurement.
{"formula": "CaMg14FeO16", "space_group": "P4/mmm", "property": "band gap", "method": {"name": "HSE06, without phonons or spin–orbit coupling", "program": "dft", "known_error": "In our tests on 44 magnetic insulators of 3d metals, HSE06 missed the measured gap, mostly an edge of absorption, by 0.7 eV on average, and was usually too wide."}, "notes": ["Excitations within a partly filled d shell can absorb light far below this gap.", "The remaining notes are on the crystal's structure and ground state.", "r²SCAN+U can choose the wrong magnetic order, or give one to a crystal that really has none."], "caution": "The crystal's structure or ground state is in some doubt; see the notes after the results.", "values": {"band_gap_eV": 3.68, "gap_type": null, "least_direct_gap_eV": null, "sizes_of_the_largest_moments_within_atomic_spheres_μB": {"Fe": 3.46}}, "structure": {"cell": {"a": 8.524, "c": 4.263}, "sites": [["Ca", "1a", 0, 0, 0], ["Mg", "2f", 0, 0.5, 0], ["Mg", "4j", 0.2535, 0.2535, 0], ["Mg", "4m", 0.2556, 0, 0.5], ["Mg", "4o", 0.248, 0.5, 0.5], ["Fe", "1c", 0.5, 0.5, 0], ["O", "1b", 0, 0, 0.5], ["O", "1d", 0.5, 0.5, 0.5], ["O", "2e", 0, 0.5, 0.5], ["O", "4k", 0.2507, 0.2507, 0.5], ["O", "4l", 0.2632, 0, 0], ["O", "4n", 0.2464, 0.5, 0]], "relaxed_in": "r²SCAN+U (U = 2.5 eV on Fe)", "starting_structure": "a calculated one from the Materials Project"}, "ground_state": {"method": "r²SCAN+U", "program": "dft", "energy_above_hull_meV_per_atom": 43, "band_gap_eV": 3.35, "magnetic_order": "antiferromagnetic"}, "notes_on_the_results": {"notes": ["Whether the gap is direct is left open, since the calculated cell, of 64 atoms, is nearly 32 copies of a smaller one, whose bands it folds together.", "The remaining notes are on the crystal's structure and ground state.", "The lowest calculated mixture of competing phases rests on the fitted energy of Fe, with which that metal's compounds are usually off by 0.1 eV for each of its atoms, and seldom by over 0.3. Alloys and other metal-rich compounds of Fe are left out in r²SCAN+U, and one of them might lower the mixture."]}, "run_times": {"this_property": ["HSE06 single point with band energies, 2 runs (64 atoms, 12 k-points, bands at 6 k-points, spin-polarised): 2.6 to 4.6 min each on 32 vCPUs (Intel Xeon).", "PBEsol+U single point, 2 runs (64 atoms, 6 k-points, spin-polarised): 34 to 68 s each on 4 vCPUs (Intel Xeon).", "PBEsol+U search for the lowest filling of the orbitals (64 atoms, 6 k-points, spin-polarised, light settings): 67 s on 16 vCPUs (Intel Xeon).", "Together these used 4.3 vCPU-hours."]}}